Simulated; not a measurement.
{"formula": "BaHg2O2Cl2", "space_group": "P4/mbm", "property": "lattice thermal conductivity", "of": {"temperature_K": 600}, "method": {"name": "the phonons' Boltzmann equation with three-phonon, four-phonon and isotope scattering, and wave-like tunnelling between branches, on forces from r²SCAN", "program": "The DFT code, phono3py 4.13 and FourPhonon 1.3, with our own scripts for the force constants", "known_error": "In our tests near 300 K, some in PBEsol, crystals that were too anharmonic for this method or had imaginary modes came out at 0.3 to 4 times the measured value."}, "notes": ["The crystal is taken as perfectly ordered, and any mixing of its elements on one kind of site, as in a solid solution, would usually lower the conductivity, and greatly if their masses differ widely.", "Wavevectors q are in the reciprocal axes of the conventional cell.", "The values leave out spin–orbit coupling.", "The remaining notes are on the crystal's structure and ground state.", "The gap in r²SCAN is typically 20 to 30% too narrow, by our tests."], "caution": "Some of these results are doubtful; see the notes after them.", "structure": {"cell": {"a": 11.906, "c": 4.343}, "sites": [["Ba", "4g", 0.1361, 0.6361, 0], ["Hg", "8j", 0.078, 0.1727, 0.5], ["O", "8j", 0.086, 0.7714, 0.5], ["Cl", "2a", 0, 0, 0], ["Cl", "2c", 0, 0.5, 0.5], ["Cl", "4g", 0.329, 0.829, 0]], "relaxed_in": "r²SCAN", "starting_structure": "a calculated one from the Materials Project"}, "values": {"conductivity_W_per_m_K": null}, "ground_state": {"method": "r²SCAN", "program": "dft", "energy_above_hull_meV_per_atom": 0, "magnetic_order": "none"}, "notes_on_the_results": {"notes": ["The conductivity isn't settled, since at 600 K the calculated widths of its phonons are on average 10.8% of their frequencies, and we trust this perturbation theory only up to 8%. Without four-phonon scattering, whose calculated rates are unsure once they are so high, the mean width would be 7.1%. The fitted force constants give no imaginary phonon.", "The solution itself came to 0.62 W/(m K), as a mean over directions. That and the figures below may be far off, and count as no values. In our tests, crystals that were too anharmonic mostly came out at 0.4 to 0.9 times their measured conductivities, but CuI at 4 times. The force constants were fitted to the forces in 50 randomly displaced supercells, with Born charges found by perturbation theory with r²SCAN.", "By direction, the solution came to 0.64 W/(m K) in the plane of a and b, and 0.58 along c.", "The heat capacity is 1.83 MJ/(m³ K). In displacements as large as classical thermal motion's, the cubic forces are 27% of the harmonic ones. The strongest bonds set that figure, which says little of a loosely held atom. Over all the modes, most of which carry little heat, the phonons' widths are on average 10.8% of their frequencies, and would be 7.1% without four-phonon scattering. Four-phonon collisions make 23% of the scattering of those that carry the heat.", "Half of the heat is carried by phonons below 25 cm⁻¹, and nine tenths below 113, in a spectrum that reaches 562 and whose widest gap runs from 311 to 460. Half is carried by free paths of over 8.3 nm, in modes that hold 0.74% of the heat capacity. Half is carried by phonons that are faster than 1.5 km/s, and half by those that live longer than 4.7 ps. These medians follow whichever modes still carry the heat, so more scattering can raise them.", "By frequency, in steps of 50 cm⁻¹ from zero, the shares of the heat are 77, 12, 3, 1, 2 and 2%, with 3% above 300. By branch, counted from the lowest at each wavevector, the first 6 carry 23, 21, 20, 6, 3 and 2%, and the other 78 together 27%.", "These are the 8 modes with the largest shares of the heat on this mesh of 275 wavevectors, each with its number of equivalent wavevectors, its frequency, speed and lifetime, and their joint share: branch 3 at q = (1/5, 0, 0), ×4, 16 cm⁻¹, 2.6 km/s, 18 ps, 5.1%; branch 2 at q = (1/5, 0, 0), ×4, 10 cm⁻¹, 1.8 km/s, 28 ps, 3.9%; branch 1 at q = (1/5, 0, 1/11), ×8, 12 cm⁻¹, 1.4 km/s, 22 ps, 3.3%; branch 1 at q = (1/5, 0, 0), ×4, 10 cm⁻¹, 1.8 km/s, 24 ps, 3.3%; branch 1 at q = (2/5, 1/5, 0), ×8, 15 cm⁻¹, 2.1 km/s, 12 ps, 3.1%; branch 2 at q = (1/5, 0, 1/11), ×8, 16 cm⁻¹, 1.8 km/s, 12 ps, 3.1%; branch 3 at q = (1/5, 0, 1/11), ×8, 28 cm⁻¹, 2.7 km/s, 4.7 ps, 2.9%; branch 2 at q = (1/5, 1/5, 1/11), ×8, 16 cm⁻¹, 1.4 km/s, 19 ps, 2.9%. The modes nearest Γ also stand for the longer waves that the mesh misses, so their shares, and those of the lowest frequencies, depend on the mesh. The four-phonon rates are sampled at random, so the lifetime and share of a mode that is scattered mostly that way can be far off.", "It would be 22% higher without four-phonon scattering, the same with one isotope of each element, and the same by relaxation times, which treat every collision as resisting the flow. Tunnelling between modes gives 37% of it, or 0.23 W/(m K), which is left out of the shares of the heat above. Our own correction for the longest sound waves, which phono3py's mesh samples poorly, gives 9% of the conductivity. In grains of 100 nm, whose walls scatter every phonon, it is 0.56 W/(m K), or 90% as much. That includes 0.23 W/(m K) of tunnelling, which was calculated again with the walls' scattering added to the modes' widths. Of the heat in those grains, tunnelling aside, half is carried below 27 cm⁻¹ and nine tenths below 136, and the lowest three branches carry 58%. With tunnelling, the conductivity within such a grain is 0.58 W/(m K) along a, 0.58 along b and 0.53 along c. Tunnelling isn't calculated again for the mean values without four-phonon scattering and with one isotope of each element, but is held at 0.23 W/(m K).", "By the fitted force constants, the lowest optical mode at Γ is 41 cm⁻¹, moving the atoms mostly along c, with 79% of its kinetic energy on Hg and 15% on Ba; and the lowest mode of the waves that double the cell, at M, is 15 cm⁻¹, moving the atoms mostly perpendicular to c, with 71% of its kinetic energy on Hg and 16% on Ba. Under 40 cm⁻¹ the fit can be off by tens of cm⁻¹, and can hide a weak instability. A mode can be low because its atoms are heavy, so these shares needn't show which atom is held most loosely.", "At 600 K its phonons are strongly damped. Heat then also shifts their frequencies, which is left out, and can change the value by a third or more.", "A separate calculation of its harmonic spectrum, by frozen waves, found no imaginary mode at its own wavevectors."]}, "run_times": {"this_property": ["Drawing of randomly displaced supercells: 2 s on 4 vCPUs (AMD EPYC).", "r²SCAN single point, 48 runs: from 9 s (112 atoms, 1 k-point) to 38 s (140 atoms, 4 k-points) on 16 vCPUs, summing to 14 min.", "r²SCAN single point, 6 runs (84 atoms, 1 k-point): 20 to 24 s each on 4 vCPUs (AMD EPYC), summing to 2.1 min.", "r²SCAN DFPT permittivity and Born charges with their ground state (28 atoms, 24 k-points, further k-points of its own for the field's response): 44 s on 16 vCPUs (AMD EPYC).", "phono3py and FourPhonon, phonon Boltzmann transport with three-phonon scattering and randomly sampled four-phonon processes, after a fit of force constants to given forces (28 atoms, 275 three-phonon q-points): 8.1 min on 16 vCPUs (AMD EPYC).", "Together these used 6.1 vCPU-hours."]}}